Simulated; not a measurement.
{"material": "amorphous Sn₀.₆Al₀.₄O₁.₈ on 4H-SiC", "family": "amorphous insulators on GaN and silicon carbide", "design": {"channel": "4H-SiC", "host": "Sn", "guest": "Al", "share": 0.4, "nitrogen": 0}, "what": "one periodic stack of amorphous Sn₀.₆Al₀.₄O₁.₈ and 4H-SiC(0001), with two interfaces", "formula": "Al16Sn24C120H24O84Si120", "method": "Quenched from the melt with the learned potential PET-MAD, and partly relaxed in r²SCAN with the channel's inner planes held. The barriers use this stack's line-up, HSE06 edges for the channel, and dielectric-dependent PBE0 edges for the vibrating glass. The channel is two mirrored halves, whose backs are capped with hydrogen and face each other across a gap.", "check_against_measurements": {"summary": "Barriers for holes were compared with 18 photoemission values from three groups, mostly of simple oxides on GaN. A change of insulator within one group's values was 0.63 eV off, against 1.03 eV for predicting no change, but among the metal oxides alone it was hardly better than predicting no change. Barriers for electrons failed the same check (1.6 eV off, no better than no change), and oxynitrides, the interface's own dipole and the other properties are unchecked.", "properties": {"barrier for holes": {"bar": "missed, with an error in a change of 0.63 eV, where 0.5 was allowed and predicting no change gives 1.03", "least_change_taken_as_resolved": "0.65 eV"}}, "failed": {"barrier for electrons": "an error in a change of 1.63 eV, against a bar of 0.50 and 1.60 for predicting no change"}}, "known_limit": "Against 12 measured cases on GaN and SiC, ten of this method's conduction edges were within about 0.8 eV, as often high as low. MgO's was about 3 eV too low, and that of an oxide of Al and Ti 1.5 eV too high. So a change in the barrier for electrons between insulators was no better than predicting none.", "caveats": ["By our own rule, a cell is partly crystallised if its cations' strongest Bragg peak is over half a perfect crystal's. Glassy ones have 0.15 to 0.4 of it, and some lie between.", "The hybrid's gaps of these glasses can miss those of real films by about 2 eV either way. Silica's is 9.9 eV against a measured 8.9 (Afanas'ev and Stesmans, 2000), and MgO's barriers on GaN are 2.3 eV for holes and 0.1 for electrons, against a measured 1.2 and 2.8 (Supardan and colleagues, 2019)."], "quench_ps": 14.1, "partly_crystallised": false, "strongest_bragg_peak_of_the_cations": 0.242, "barriers_ev": {"electrons": -1.778, "holes": 2.603}, "r2scan_gap_at_one_k_point_ev": 1.233, "largest_force_left_ev_angstrom": 0.094, "structure_from_learned_potential": {"lattice_angstrom": [[9.228, 5.328, 0.0], [-9.228, 5.328, 0.0], [0.0, 0.0, 45.454]], "sites_fractional": [["Si", 0.9965, 0.4976, 0.6027], ["Si", 0.1595, 0.8263, 0.6045], ["Si", 0.9986, 0.9994, 0.6039], ["Si", 0.1694, 0.3362, 0.6041], ["Si", 0.3369, 0.6701, 0.6036], ["Si", 0.338, 0.1663, 0.6064], ["Si", 0.5006, 0.5001, 0.603], ["Si", 0.6671, 0.8327, 0.6012], ["Si", 0.4987, 0.998, 0.6039], ["Si", 0.6656, 0.333, 0.6025], ["Si", 0.8318, 0.6653, 0.6014], ["Si", 0.8321, 0.164, 0.6021], ["C", 0.1664, 0.6637, 0.5896], ["C", 0.3304, 0.9965, 0.5908], ["C", 0.1696, 0.1675, 0.5913], ["C", 0.3349, 0.5021, 0.5896], ["C", 0.4999, 0.8345, 0.5887], ["C", 0.4988, 0.3329, 0.5893], ["C", 0.6653, 0.6646, 0.5883], ["C", 0.8339, 0.0002, 0.5881], ["C", 0.6649, 0.1647, 0.5893], ["C", 0.8323, 0.4984, 0.588], ["C", 0.9987, 0.8334, 0.5889], ["C", 0.9997, 0.332, 0.5896], ["Si", 0.1667, 0.6662, 0.548], ["Si", 0.3325, 0.9995, 0.5487], ["Si", 0.1678, 0.1668, 0.5488], ["Si", 0.3335, 0.5004, 0.548], ["Si", 0.4995, 0.8337, 0.5475], ["Si", 0.4993, 0.3331, 0.548], ["Si", 0.6662, 0.6659, 0.5472], ["Si", 0.8337, 0.0002, 0.5473], ["Si", 0.6659, 0.166, 0.5478], ["Si", 0.8331, 0.4996, 0.5472], ["Si", 0.0002, 0.8338, 0.5478], ["Si", 0.0001, 0.3332, 0.5478], ["C", 0.1667, 0.5, 0.5338], ["C", 0.3333, 0.8333, 0.5338], ["C", 0.1667, 1.0, 0.5338], ["C", 0.3333, 0.3333, 0.5338], ["C", 0.5, 0.6667, 0.5338], ["C", 0.5, 0.1667, 0.5338], ["C", 0.6667, 0.5, 0.5338], ["C", 0.8333, 0.8333, 0.5338], ["C", 0.6667, 1.0, 0.5338], ["C", 0.8333, 0.3333, 0.5338], ["C", 0.0, 0.6667, 0.5338], ["C", 0.0, 0.1667, 0.5338], ["Si", 0.1667, 0.5, 0.4921], ["Si", 0.3333, 0.8333, 0.4921], ["Si", 0.1667, 1.0, 0.4921], ["Si", 0.3333, 0.3333, 0.4921], ["Si", 0.5, 0.6667, 0.4921], ["Si", 0.5, 0.1667, 0.4921], ["Si", 0.6667, 0.5, 0.4921], ["Si", 0.8333, 0.8333, 0.4921], ["Si", 0.6667, 1.0, 0.4921], ["Si", 0.8333, 0.3333, 0.4921], ["Si", 0.0, 0.6667, 0.4921], ["Si", 0.0, 0.1667, 0.4921], ["C", 0.1667, 0.6667, 0.4782], ["C", 0.3333, 0.0, 0.4782], ["C", 0.1667, 0.1667, 0.4782], ["C", 0.3333, 0.5, 0.4782], ["C", 0.5, 0.8333, 0.4782], ["C", 0.5, 0.3333, 0.4782], ["C", 0.6667, 0.6667, 0.4782], ["C", 0.8333, 0.0, 0.4782], ["C", 0.6667, 0.1667, 0.4782], ["C", 0.8333, 0.5, 0.4782], ["C", 0.0, 0.8333, 0.4782], ["C", 0.0, 0.3333, 0.4782], ["Si", 0.1667, 0.6667, 0.4367], ["Si", 0.3333, 0.0, 0.4367], ["Si", 0.1667, 0.1667, 0.4367], ["Si", 0.3333, 0.5, 0.4367], ["Si", 0.5, 0.8333, 0.4367], ["Si", 0.5, 0.3333, 0.4367], ["Si", 0.6667, 0.6667, 0.4367], ["Si", 0.8333, 0.0, 0.4367], ["Si", 0.6667, 0.1667, 0.4367], ["Si", 0.8333, 0.5, 0.4367], ["Si", 0.0, 0.8333, 0.4367], ["Si", 0.0, 0.3333, 0.4367], ["C", 1.0, 0.5, 0.423], ["C", 0.1667, 0.8333, 0.423], ["C", 0.0, 0.0, 0.423], ["C", 0.1667, 0.3333, 0.423], ["C", 0.3333, 0.6667, 0.423], ["C", 0.3333, 0.1667, 0.423], ["C", 0.5, 0.5, 0.423], ["C", 0.6667, 0.8333, 0.423], ["C", 0.5, 1.0, 0.423], ["C", 0.6667, 0.3333, 0.423], ["C", 0.8333, 0.6667, 0.423], ["C", 0.8333, 0.1667, 0.423], ["Si", 1.0, 0.5, 0.3813], ["Si", 0.1667, 0.8333, 0.3813], ["Si", 0.0, 0.0, 0.3813], ["Si", 0.1667, 0.3333, 0.3813], ["Si", 0.3333, 0.6667, 0.3813], ["Si", 0.3333, 0.1667, 0.3813], ["Si", 0.5, 0.5, 0.3813], ["Si", 0.6667, 0.8333, 0.3813], ["Si", 0.5, 1.0, 0.3813], ["Si", 0.6667, 0.3333, 0.3813], ["Si", 0.8333, 0.6667, 0.3813], ["Si", 0.8333, 0.1667, 0.3813], ["C", 0.1667, 0.6667, 0.3675], ["C", 0.3333, 0.0, 0.3675], ["C", 0.1667, 0.1667, 0.3675], ["C", 0.3333, 0.5, 0.3675], ["C", 0.5, 0.8333, 0.3675], ["C", 0.5, 0.3333, 0.3675], ["C", 0.6667, 0.6667, 0.3675], ["C", 0.8333, 0.0, 0.3675], ["C", 0.6667, 0.1667, 0.3675], ["C", 0.8333, 0.5, 0.3675], ["C", 0.0, 0.8333, 0.3675], ["C", 0.0, 0.3333, 0.3675], ["H", 0.1667, 0.6667, 0.3439], ["H", 0.3333, 0.0, 0.3439], ["H", 0.1667, 0.1667, 0.3439], ["H", 0.3333, 0.5, 0.3439], ["H", 0.5, 0.8333, 0.3439], ["H", 0.5, 0.3333, 0.3439], ["H", 0.6667, 0.6667, 0.3439], ["H", 0.8333, 0.0, 0.3439], ["H", 0.6667, 0.1667, 0.3439], ["H", 0.8333, 0.5, 0.3439], ["H", 0.0, 0.8333, 0.3439], ["H", 0.0, 0.3333, 0.3439], ["Si", 0.9976, 0.5071, 0.9984], ["Si", 0.1686, 0.8416, 0.9982], ["Si", 0.9987, 0.0054, 0.999], ["Si", 0.1679, 0.3387, 0.0002], ["Si", 0.3335, 0.6742, 0.0005], ["Si", 0.3323, 0.1718, 0.0004], ["Si", 0.4974, 0.5068, 0.0005], ["Si", 0.6651, 0.8371, 0.0006], ["Si", 0.4974, 0.0026, 0.9998], ["Si", 0.6652, 0.3393, 0.9991], ["Si", 0.8273, 0.6688, 0.9988], ["Si", 0.8298, 0.168, 0.9982], ["C", 0.1656, 0.6721, 0.013], ["C", 0.3339, 0.0061, 0.0142], ["C", 0.165, 0.1706, 0.0138], ["C", 0.3308, 0.5054, 0.0144], ["C", 0.5, 0.8383, 0.0143], ["C", 0.4981, 0.339, 0.0136], ["C", 0.6639, 0.6709, 0.0145], ["C", 0.832, 0.003, 0.0136], ["C", 0.6651, 0.1702, 0.013], ["C", 0.832, 0.5044, 0.0136], ["C", 0.9982, 0.837, 0.0123], ["C", 0.9983, 0.3372, 0.012], ["Si", 0.1661, 0.6676, 0.0547], ["Si", 0.3335, 0.001, 0.0553], ["Si", 0.1662, 0.167, 0.0553], ["Si", 0.3328, 0.5009, 0.0556], ["Si", 0.5001, 0.8342, 0.0556], ["Si", 0.4999, 0.3343, 0.0551], ["Si", 0.6664, 0.6674, 0.0555], ["Si", 0.8332, 0.0004, 0.0551], ["Si", 0.6664, 0.1673, 0.0547], ["Si", 0.8333, 0.5009, 0.0549], ["Si", 0.9997, 0.8339, 0.0544], ["Si", 0.9994, 0.3341, 0.0544], ["C", 0.1667, 0.5, 0.0691], ["C", 0.3333, 0.8333, 0.0691], ["C", 0.1667, 1.0, 0.0691], ["C", 0.3333, 0.3333, 0.0691], ["C", 0.5, 0.6667, 0.0691], ["C", 0.5, 0.1667, 0.0691], ["C", 0.6667, 0.5, 0.0691], ["C", 0.8333, 0.8333, 0.0691], ["C", 0.6667, 1.0, 0.0691], ["C", 0.8333, 0.3333, 0.0691], ["C", 0.0, 0.6667, 0.0691], ["C", 0.0, 0.1667, 0.0691], ["Si", 0.1667, 0.5, 0.1108], ["Si", 0.3333, 0.8333, 0.1108], ["Si", 0.1667, 1.0, 0.1108], ["Si", 0.3333, 0.3333, 0.1108], ["Si", 0.5, 0.6667, 0.1108], ["Si", 0.5, 0.1667, 0.1108], ["Si", 0.6667, 0.5, 0.1108], ["Si", 0.8333, 0.8333, 0.1108], ["Si", 0.6667, 1.0, 0.1108], ["Si", 0.8333, 0.3333, 0.1108], ["Si", 0.0, 0.6667, 0.1108], ["Si", 0.0, 0.1667, 0.1108], ["C", 0.1667, 0.6667, 0.1247], ["C", 0.3333, 0.0, 0.1247], ["C", 0.1667, 0.1667, 0.1247], ["C", 0.3333, 0.5, 0.1247], ["C", 0.5, 0.8333, 0.1247], ["C", 0.5, 0.3333, 0.1247], ["C", 0.6667, 0.6667, 0.1247], ["C", 0.8333, 0.0, 0.1247], ["C", 0.6667, 0.1667, 0.1247], ["C", 0.8333, 0.5, 0.1247], ["C", 0.0, 0.8333, 0.1247], ["C", 0.0, 0.3333, 0.1247], ["Si", 0.1667, 0.6667, 0.1662], ["Si", 0.3333, 0.0, 0.1662], ["Si", 0.1667, 0.1667, 0.1662], ["Si", 0.3333, 0.5, 0.1662], ["Si", 0.5, 0.8333, 0.1662], ["Si", 0.5, 0.3333, 0.1662], ["Si", 0.6667, 0.6667, 0.1662], ["Si", 0.8333, 0.0, 0.1662], ["Si", 0.6667, 0.1667, 0.1662], ["Si", 0.8333, 0.5, 0.1662], ["Si", 0.0, 0.8333, 0.1662], ["Si", 0.0, 0.3333, 0.1662], ["C", 1.0, 0.5, 0.1799], ["C", 0.1667, 0.8333, 0.1799], ["C", 0.0, 0.0, 0.1799], ["C", 0.1667, 0.3333, 0.1799], ["C", 0.3333, 0.6667, 0.1799], ["C", 0.3333, 0.1667, 0.1799], ["C", 0.5, 0.5, 0.1799], ["C", 0.6667, 0.8333, 0.1799], ["C", 0.5, 1.0, 0.1799], ["C", 0.6667, 0.3333, 0.1799], ["C", 0.8333, 0.6667, 0.1799], ["C", 0.8333, 0.1667, 0.1799], ["Si", 1.0, 0.5, 0.2216], ["Si", 0.1667, 0.8333, 0.2216], ["Si", 0.0, 0.0, 0.2216], ["Si", 0.1667, 0.3333, 0.2216], ["Si", 0.3333, 0.6667, 0.2216], ["Si", 0.3333, 0.1667, 0.2216], ["Si", 0.5, 0.5, 0.2216], ["Si", 0.6667, 0.8333, 0.2216], ["Si", 0.5, 1.0, 0.2216], ["Si", 0.6667, 0.3333, 0.2216], ["Si", 0.8333, 0.6667, 0.2216], ["Si", 0.8333, 0.1667, 0.2216], ["C", 0.1667, 0.6667, 0.2354], ["C", 0.3333, 0.0, 0.2354], ["C", 0.1667, 0.1667, 0.2354], ["C", 0.3333, 0.5, 0.2354], ["C", 0.5, 0.8333, 0.2354], ["C", 0.5, 0.3333, 0.2354], ["C", 0.6667, 0.6667, 0.2354], ["C", 0.8333, 0.0, 0.2354], ["C", 0.6667, 0.1667, 0.2354], ["C", 0.8333, 0.5, 0.2354], ["C", 0.0, 0.8333, 0.2354], ["C", 0.0, 0.3333, 0.2354], ["H", 0.1667, 0.6667, 0.259], ["H", 0.3333, 0.0, 0.259], ["H", 0.1667, 0.1667, 0.259], ["H", 0.3333, 0.5, 0.259], ["H", 0.5, 0.8333, 0.259], ["H", 0.5, 0.3333, 0.259], ["H", 0.6667, 0.6667, 0.259], ["H", 0.8333, 0.0, 0.259], ["H", 0.6667, 0.1667, 0.259], ["H", 0.8333, 0.5, 0.259], ["H", 0.0, 0.8333, 0.259], ["H", 0.0, 0.3333, 0.259], ["O", 0.7994, 0.8193, 0.9178], ["O", 0.0001, 0.0292, 0.9629], ["O", 0.7858, 0.5894, 0.7345], ["O", 0.5653, 0.3628, 0.695], ["Sn", 0.1686, 0.1812, 0.9347], ["O", 0.8554, 0.296, 0.8297], ["Sn", 0.829, 0.3987, 0.8638], ["Al", 0.4455, 0.8657, 0.6709], ["O", 0.5158, 0.9065, 0.852], ["O", 0.6673, 0.712, 0.8654], ["O", 0.3439, 0.8779, 0.9148], ["O", 0.8322, 0.1568, 0.6386], ["O", 0.3111, 0.0021, 0.8625], ["O", 0.6578, 0.2948, 0.7479], ["Sn", 0.6592, 0.5565, 0.6712], ["O", 0.1854, 0.5203, 0.9195], ["Sn", 0.5277, 0.1924, 0.6687], ["Sn", 0.1305, 0.0441, 0.7655], ["O", 0.6272, 0.9178, 0.686], ["O", 0.0984, 0.2126, 0.7473], ["O", 0.6254, 0.9708, 0.9148], ["O", 0.8281, 0.9112, 0.7339], ["O", 0.3551, 0.2163, 0.8153], ["Al", 0.3263, 0.5196, 0.9428], ["Sn", 0.4902, 0.5418, 0.8881], ["O", 0.8019, 0.74, 0.8045], ["O", 0.3017, 0.3805, 0.91], ["Sn", 0.3157, 0.3894, 0.8175], ["Al", 0.1077, 0.1796, 0.7093], ["Sn", 0.3158, 0.5138, 0.6682], ["O", 0.8038, 0.0231, 0.8259], ["O", 0.0674, 0.7395, 0.6962], ["O", 0.1097, 0.0172, 0.7167], ["Sn", 0.1459, 0.6216, 0.717], ["O", 0.2103, 0.5072, 0.7434], ["O", 0.7988, 0.6632, 0.964], ["Sn", 0.1842, 0.7569, 0.7878], ["O", 0.0476, 0.9168, 0.8624], ["O", 0.3571, 0.687, 0.6401], ["Al", 0.3976, 0.981, 0.7328], ["Sn", 0.8645, 0.7572, 0.8815], ["O", 0.9978, 0.1565, 0.9115], ["O", 0.1148, 0.4793, 0.6831], ["O", 0.8744, 0.2173, 0.7729], ["O", 0.0314, 0.4767, 0.8771], ["O", 0.5834, 0.1309, 0.7942], ["O", 0.574, 0.998, 0.7434], ["O", 0.1955, 0.3501, 0.9638], ["Al", 0.1726, 0.908, 0.8893], ["O", 0.2079, 0.0324, 0.9174], ["O", 0.6594, 0.8357, 0.9634], ["O", 0.3612, 0.1706, 0.6418], ["O", 0.344, 0.5918, 0.8688], ["Sn", 0.4987, 0.2648, 0.7799], ["O", 0.6254, 0.5137, 0.9158], ["Al", 0.4109, 0.7178, 0.8391], ["O", 0.9951, 0.5806, 0.7864], ["Sn", 0.9341, 0.8065, 0.7176], ["Sn", 0.3882, 0.4889, 0.7343], ["O", 0.479, 0.4263, 0.852], ["O", 0.5004, 0.9975, 0.6406], ["O", 0.1894, 0.8638, 0.9634], ["Sn", 0.663, 0.0874, 0.8297], ["O", 0.0118, 0.8238, 0.7593], ["O", 0.8038, 0.7791, 0.6829], ["O", 0.1754, 0.3576, 0.6397], ["Sn", 0.9232, 0.3176, 0.6699], ["O", 0.665, 0.3323, 0.638], ["O", 0.2783, 0.7144, 0.8181], ["O", 0.3499, 0.0988, 0.7533], ["O", 0.8051, 0.5701, 0.8559], ["O", 0.3241, 0.1651, 0.9639], ["O", 0.131, 0.7939, 0.6392], ["O", 0.491, 0.5249, 0.9646], ["O", 0.7369, 0.2524, 0.6909], ["O", 0.0861, 0.0911, 0.8072], ["O", 0.0282, 0.729, 0.9014], ["O", 0.1527, 0.3147, 0.8503], ["O", 0.4211, 0.0046, 0.6937], ["Al", 0.3368, 0.0152, 0.943], ["O", 0.6588, 0.344, 0.9642], ["Al", 0.659, 0.6667, 0.9428], ["O", 0.3443, 0.7158, 0.6955], ["O", 0.1393, 0.3767, 0.7951], ["Al", 0.6352, 0.3524, 0.9273], ["Al", 0.0471, 0.3519, 0.7582], ["O", 0.2013, 0.9392, 0.8006], ["Sn", 0.0174, 0.5508, 0.9208], ["O", 0.8053, 0.4055, 0.9089], ["Al", 0.2053, 0.0358, 0.8324], ["Sn", 0.8392, 0.6224, 0.7768], ["Sn", 0.4954, 0.0291, 0.8878], ["Al", 0.981, 0.6551, 0.6595], ["O", 0.8304, 0.5301, 0.6827], ["O", 0.6675, 0.83, 0.6363], ["O", 0.348, 0.6802, 0.9642], ["Sn", 0.6466, 0.5907, 0.8285], ["O", 0.95, 0.4395, 0.7302], ["O", 0.9773, 0.4936, 0.639], ["O", 0.5177, 0.6803, 0.7519], ["O", 0.3974, 0.3806, 0.7696], ["O", 0.4663, 0.6099, 0.8163], ["O", 0.8213, 0.156, 0.9628], ["Sn", 0.8206, 0.0145, 0.9336], ["Al", 0.7638, 0.4125, 0.716], ["Sn", 0.9837, 0.2074, 0.8176], ["O", 0.9563, 0.1528, 0.6877], ["O", 0.9929, 0.5152, 0.963], ["Sn", 0.8183, 0.9652, 0.6642], ["O", 0.499, 0.5068, 0.6397], ["O", 0.2626, 0.8028, 0.7461], ["Sn", 0.6251, 0.8466, 0.727], ["O", 0.6614, 0.4494, 0.7987], ["O", 0.2688, 0.3467, 0.7001], ["O", 0.987, 0.9972, 0.6393], ["O", 0.8301, 0.6539, 0.6372], ["O", 0.4913, 0.6701, 0.9225], ["Al", 0.699, 0.1644, 0.762], ["O", 0.4982, 0.1718, 0.9181], ["Al", 0.4768, 0.8352, 0.9385], ["O", 0.5054, 0.5911, 0.6942], ["O", 0.4771, 0.9806, 0.9638], ["O", 0.6372, 0.1988, 0.8632], ["Al", 0.1768, 0.4379, 0.8825]]}, "structure_after_r2scan": {"lattice_angstrom": [[9.228, 5.328, 0.0], [-9.228, 5.328, 0.0], [0.0, 0.0, 45.454]], "sites_fractional": [["Si", 0.9983, 0.4961, 0.6026], ["Si", 0.1611, 0.8251, 0.6044], ["Si", 0.0004, 0.997, 0.6035], ["Si", 0.1687, 0.333, 0.6037], ["Si", 0.3379, 0.6684, 0.6037], ["Si", 0.3393, 0.164, 0.6063], ["Si", 0.5009, 0.4973, 0.6025], ["Si", 0.6683, 0.8304, 0.6012], ["Si", 0.5004, 0.9965, 0.6037], ["Si", 0.6673, 0.3324, 0.6024], ["Si", 0.8333, 0.6637, 0.6013], ["Si", 0.8333, 0.1616, 0.6019], ["C", 0.1679, 0.6625, 0.5898], ["C", 0.3318, 0.9948, 0.591], ["C", 0.1707, 0.1656, 0.5913], ["C", 0.3349, 0.4998, 0.5899], ["C", 0.5012, 0.8327, 0.589], ["C", 0.4999, 0.331, 0.5894], ["C", 0.6662, 0.6627, 0.5885], ["C", 0.8348, 0.9979, 0.5883], ["C", 0.6664, 0.1639, 0.5897], ["C", 0.834, 0.4974, 0.5882], ["C", 1.0, 0.8315, 0.5889], ["C", 0.0002, 0.3303, 0.5896], ["Si", 0.1671, 0.666, 0.5479], ["Si", 0.3326, 0.999, 0.5486], ["Si", 0.168, 0.1664, 0.5486], ["Si", 0.3336, 0.5001, 0.5478], ["Si", 0.4996, 0.8334, 0.5475], ["Si", 0.4995, 0.3327, 0.5478], ["Si", 0.6665, 0.6656, 0.5472], ["Si", 0.8338, 0.9997, 0.5472], ["Si", 0.6662, 0.1659, 0.5477], ["Si", 0.8334, 0.4994, 0.5472], ["Si", 0.0003, 0.8333, 0.5476], ["Si", 0.0001, 0.3329, 0.5476], ["C", 0.1667, 0.5, 0.5338], ["C", 0.3333, 0.8333, 0.5338], ["C", 0.1667, 1.0, 0.5338], ["C", 0.3333, 0.3333, 0.5338], ["C", 0.5, 0.6667, 0.5338], ["C", 0.5, 0.1667, 0.5338], ["C", 0.6667, 0.5, 0.5338], ["C", 0.8333, 0.8333, 0.5338], ["C", 0.6667, 1.0, 0.5338], ["C", 0.8333, 0.3333, 0.5338], ["C", 0.0, 0.6667, 0.5338], ["C", 0.0, 0.1667, 0.5338], ["Si", 0.1667, 0.5, 0.4921], ["Si", 0.3333, 0.8333, 0.4921], ["Si", 0.1667, 1.0, 0.4921], ["Si", 0.3333, 0.3333, 0.4921], ["Si", 0.5, 0.6667, 0.4921], ["Si", 0.5, 0.1667, 0.4921], ["Si", 0.6667, 0.5, 0.4921], ["Si", 0.8333, 0.8333, 0.4921], ["Si", 0.6667, 1.0, 0.4921], ["Si", 0.8333, 0.3333, 0.4921], ["Si", 0.0, 0.6667, 0.4921], ["Si", 0.0, 0.1667, 0.4921], ["C", 0.1667, 0.6667, 0.4782], ["C", 0.3333, 0.0, 0.4782], ["C", 0.1667, 0.1667, 0.4782], ["C", 0.3333, 0.5, 0.4782], ["C", 0.5, 0.8333, 0.4782], ["C", 0.5, 0.3333, 0.4782], ["C", 0.6667, 0.6667, 0.4782], ["C", 0.8333, 0.0, 0.4782], ["C", 0.6667, 0.1667, 0.4782], ["C", 0.8333, 0.5, 0.4782], ["C", 0.0, 0.8333, 0.4782], ["C", 0.0, 0.3333, 0.4782], ["Si", 0.1667, 0.6667, 0.4367], ["Si", 0.3333, 0.0, 0.4367], ["Si", 0.1667, 0.1667, 0.4367], ["Si", 0.3333, 0.5, 0.4367], ["Si", 0.5, 0.8333, 0.4367], ["Si", 0.5, 0.3333, 0.4367], ["Si", 0.6667, 0.6667, 0.4367], ["Si", 0.8333, 0.0, 0.4367], ["Si", 0.6667, 0.1667, 0.4367], ["Si", 0.8333, 0.5, 0.4367], ["Si", 0.0, 0.8333, 0.4367], ["Si", 0.0, 0.3333, 0.4367], ["C", 1.0, 0.5, 0.423], ["C", 0.1667, 0.8333, 0.423], ["C", 0.0, 0.0, 0.423], ["C", 0.1667, 0.3333, 0.423], ["C", 0.3333, 0.6667, 0.423], ["C", 0.3333, 0.1667, 0.423], ["C", 0.5, 0.5, 0.423], ["C", 0.6667, 0.8333, 0.423], ["C", 0.5, 1.0, 0.423], ["C", 0.6667, 0.3333, 0.423], ["C", 0.8333, 0.6667, 0.423], ["C", 0.8333, 0.1667, 0.423], ["Si", 1.0, 0.5, 0.3813], ["Si", 0.1667, 0.8333, 0.3813], ["Si", 0.0, 0.0, 0.3813], ["Si", 0.1667, 0.3333, 0.3813], ["Si", 0.3333, 0.6667, 0.3813], ["Si", 0.3333, 0.1667, 0.3813], ["Si", 0.5, 0.5, 0.3813], ["Si", 0.6667, 0.8333, 0.3813], ["Si", 0.5, 1.0, 0.3813], ["Si", 0.6667, 0.3333, 0.3813], ["Si", 0.8333, 0.6667, 0.3813], ["Si", 0.8333, 0.1667, 0.3813], ["C", 0.1667, 0.6667, 0.3675], ["C", 0.3333, 0.0, 0.3675], ["C", 0.1667, 0.1667, 0.3675], ["C", 0.3333, 0.5, 0.3675], ["C", 0.5, 0.8333, 0.3675], ["C", 0.5, 0.3333, 0.3675], ["C", 0.6667, 0.6667, 0.3675], ["C", 0.8333, 0.0, 0.3675], ["C", 0.6667, 0.1667, 0.3675], ["C", 0.8333, 0.5, 0.3675], ["C", 0.0, 0.8333, 0.3675], ["C", 0.0, 0.3333, 0.3675], ["H", 0.1667, 0.6667, 0.3439], ["H", 0.3333, 0.0, 0.3439], ["H", 0.1667, 0.1667, 0.3439], ["H", 0.3333, 0.5, 0.3439], ["H", 0.5, 0.8333, 0.3439], ["H", 0.5, 0.3333, 0.3439], ["H", 0.6667, 0.6667, 0.3439], ["H", 0.8333, 0.0, 0.3439], ["H", 0.6667, 0.1667, 0.3439], ["H", 0.8333, 0.5, 0.3439], ["H", 0.0, 0.8333, 0.3439], ["H", 0.0, 0.3333, 0.3439], ["Si", 0.9983, 0.5044, 0.9987], ["Si", 0.1685, 0.8384, 0.9983], ["Si", 0.9991, 0.0028, 0.9995], ["Si", 0.1685, 0.336, 0.0004], ["Si", 0.3336, 0.6706, 0.001], ["Si", 0.333, 0.1689, 0.0006], ["Si", 0.4983, 0.5034, 0.0008], ["Si", 0.6654, 0.8348, 0.0014], ["Si", 0.4972, 0.9997, 0.9999], ["Si", 0.666, 0.3367, 0.9994], ["Si", 0.8286, 0.6669, 0.9992], ["Si", 0.8302, 0.1658, 0.9983], ["C", 0.1662, 0.6698, 0.0129], ["C", 0.334, 0.0034, 0.014], ["C", 0.1658, 0.1683, 0.0137], ["C", 0.3315, 0.5026, 0.0144], ["C", 0.5001, 0.8359, 0.0143], ["C", 0.4988, 0.3362, 0.0135], ["C", 0.6645, 0.6688, 0.0145], ["C", 0.8325, 0.0011, 0.0135], ["C", 0.6653, 0.1678, 0.0127], ["C", 0.8327, 0.5023, 0.0135], ["C", 0.999, 0.835, 0.0122], ["C", 0.999, 0.3348, 0.0118], ["Si", 0.1662, 0.6672, 0.0549], ["Si", 0.3336, 0.0007, 0.0553], ["Si", 0.1664, 0.1666, 0.0554], ["Si", 0.3328, 0.5003, 0.0557], ["Si", 0.5001, 0.8339, 0.0557], ["Si", 0.4999, 0.3337, 0.0552], ["Si", 0.6664, 0.6669, 0.0556], ["Si", 0.8332, 1.0, 0.0552], ["Si", 0.6664, 0.1668, 0.0547], ["Si", 0.8334, 0.5005, 0.055], ["Si", 0.9998, 0.8334, 0.0545], ["Si", 0.9995, 0.3335, 0.0546], ["C", 0.1667, 0.5, 0.0691], ["C", 0.3333, 0.8333, 0.0691], ["C", 0.1667, 1.0, 0.0691], ["C", 0.3333, 0.3333, 0.0691], ["C", 0.5, 0.6667, 0.0691], ["C", 0.5, 0.1667, 0.0691], ["C", 0.6667, 0.5, 0.0691], ["C", 0.8333, 0.8333, 0.0691], ["C", 0.6667, 1.0, 0.0691], ["C", 0.8333, 0.3333, 0.0691], ["C", 0.0, 0.6667, 0.0691], ["C", 0.0, 0.1667, 0.0691], ["Si", 0.1667, 0.5, 0.1108], ["Si", 0.3333, 0.8333, 0.1108], ["Si", 0.1667, 1.0, 0.1108], ["Si", 0.3333, 0.3333, 0.1108], ["Si", 0.5, 0.6667, 0.1108], ["Si", 0.5, 0.1667, 0.1108], ["Si", 0.6667, 0.5, 0.1108], ["Si", 0.8333, 0.8333, 0.1108], ["Si", 0.6667, 1.0, 0.1108], ["Si", 0.8333, 0.3333, 0.1108], ["Si", 0.0, 0.6667, 0.1108], ["Si", 0.0, 0.1667, 0.1108], ["C", 0.1667, 0.6667, 0.1247], ["C", 0.3333, 0.0, 0.1247], ["C", 0.1667, 0.1667, 0.1247], ["C", 0.3333, 0.5, 0.1247], ["C", 0.5, 0.8333, 0.1247], ["C", 0.5, 0.3333, 0.1247], ["C", 0.6667, 0.6667, 0.1247], ["C", 0.8333, 0.0, 0.1247], ["C", 0.6667, 0.1667, 0.1247], ["C", 0.8333, 0.5, 0.1247], ["C", 0.0, 0.8333, 0.1247], ["C", 0.0, 0.3333, 0.1247], ["Si", 0.1667, 0.6667, 0.1662], ["Si", 0.3333, 0.0, 0.1662], ["Si", 0.1667, 0.1667, 0.1662], ["Si", 0.3333, 0.5, 0.1662], ["Si", 0.5, 0.8333, 0.1662], ["Si", 0.5, 0.3333, 0.1662], ["Si", 0.6667, 0.6667, 0.1662], ["Si", 0.8333, 0.0, 0.1662], ["Si", 0.6667, 0.1667, 0.1662], ["Si", 0.8333, 0.5, 0.1662], ["Si", 0.0, 0.8333, 0.1662], ["Si", 0.0, 0.3333, 0.1662], ["C", 1.0, 0.5, 0.1799], ["C", 0.1667, 0.8333, 0.1799], ["C", 0.0, 0.0, 0.1799], ["C", 0.1667, 0.3333, 0.1799], ["C", 0.3333, 0.6667, 0.1799], ["C", 0.3333, 0.1667, 0.1799], ["C", 0.5, 0.5, 0.1799], ["C", 0.6667, 0.8333, 0.1799], ["C", 0.5, 1.0, 0.1799], ["C", 0.6667, 0.3333, 0.1799], ["C", 0.8333, 0.6667, 0.1799], ["C", 0.8333, 0.1667, 0.1799], ["Si", 1.0, 0.5, 0.2216], ["Si", 0.1667, 0.8333, 0.2216], ["Si", 0.0, 0.0, 0.2216], ["Si", 0.1667, 0.3333, 0.2216], ["Si", 0.3333, 0.6667, 0.2216], ["Si", 0.3333, 0.1667, 0.2216], ["Si", 0.5, 0.5, 0.2216], ["Si", 0.6667, 0.8333, 0.2216], ["Si", 0.5, 1.0, 0.2216], ["Si", 0.6667, 0.3333, 0.2216], ["Si", 0.8333, 0.6667, 0.2216], ["Si", 0.8333, 0.1667, 0.2216], ["C", 0.1667, 0.6667, 0.2354], ["C", 0.3333, 0.0, 0.2354], ["C", 0.1667, 0.1667, 0.2354], ["C", 0.3333, 0.5, 0.2354], ["C", 0.5, 0.8333, 0.2354], ["C", 0.5, 0.3333, 0.2354], ["C", 0.6667, 0.6667, 0.2354], ["C", 0.8333, 0.0, 0.2354], ["C", 0.6667, 0.1667, 0.2354], ["C", 0.8333, 0.5, 0.2354], ["C", 0.0, 0.8333, 0.2354], ["C", 0.0, 0.3333, 0.2354], ["H", 0.1667, 0.6667, 0.259], ["H", 0.3333, 0.0, 0.259], ["H", 0.1667, 0.1667, 0.259], ["H", 0.3333, 0.5, 0.259], ["H", 0.5, 0.8333, 0.259], ["H", 0.5, 0.3333, 0.259], ["H", 0.6667, 0.6667, 0.259], ["H", 0.8333, 0.0, 0.259], ["H", 0.6667, 0.1667, 0.259], ["H", 0.8333, 0.5, 0.259], ["H", 0.0, 0.8333, 0.259], ["H", 0.0, 0.3333, 0.259], ["O", 0.8025, 0.8149, 0.9178], ["O", 0.9998, 0.0248, 0.9629], ["O", 0.7949, 0.5817, 0.7352], ["O", 0.5731, 0.3565, 0.6948], ["Sn", 0.1703, 0.1766, 0.9353], ["O", 0.8648, 0.2904, 0.83], ["Sn", 0.8378, 0.3923, 0.8642], ["Al", 0.455, 0.8623, 0.6705], ["O", 0.5244, 0.8998, 0.852], ["O", 0.6753, 0.7041, 0.8657], ["O", 0.3324, 0.8777, 0.9123], ["O", 0.837, 0.1523, 0.6387], ["O", 0.3206, 0.0019, 0.862], ["O", 0.6681, 0.2869, 0.7477], ["Sn", 0.6649, 0.5483, 0.67], ["O", 0.1931, 0.5184, 0.9195], ["Sn", 0.5317, 0.1871, 0.6678], ["Sn", 0.1411, 0.0373, 0.7653], ["O", 0.6374, 0.9167, 0.6863], ["O", 0.1101, 0.2071, 0.7471], ["O", 0.6246, 0.962, 0.9152], ["O", 0.8319, 0.8971, 0.7358], ["O", 0.3634, 0.2106, 0.8146], ["Al", 0.3312, 0.5153, 0.9432], ["Sn", 0.4962, 0.534, 0.8884], ["O", 0.811, 0.7322, 0.8053], ["O", 0.3045, 0.3747, 0.9095], ["Sn", 0.3251, 0.3828, 0.8176], ["Al", 0.1165, 0.1718, 0.7089], ["Sn", 0.3249, 0.5054, 0.6667], ["O", 0.8144, 0.0186, 0.8269], ["O", 0.0761, 0.7337, 0.6966], ["O", 0.1159, 0.0089, 0.7172], ["Sn", 0.1589, 0.6182, 0.7169], ["O", 0.2227, 0.5014, 0.7433], ["O", 0.8017, 0.6622, 0.9643], ["Sn", 0.1931, 0.7508, 0.788], ["O", 0.0576, 0.9083, 0.8626], ["O", 0.3608, 0.6833, 0.6407], ["Al", 0.4087, 0.9736, 0.7327], ["Sn", 0.8739, 0.7548, 0.8821], ["O", 0.0003, 0.1525, 0.9115], ["O", 0.1289, 0.4763, 0.6836], ["O", 0.8857, 0.211, 0.773], ["O", 0.0386, 0.4683, 0.8775], ["O", 0.5952, 0.1246, 0.7943], ["O", 0.5833, 0.9891, 0.7437], ["O", 0.1987, 0.3466, 0.9637], ["Al", 0.1863, 0.902, 0.8902], ["O", 0.2078, 0.03, 0.9171], ["O", 0.6577, 0.8328, 0.9634], ["O", 0.3638, 0.1674, 0.642], ["O", 0.3516, 0.5843, 0.8685], ["Sn", 0.5096, 0.2588, 0.7794], ["O", 0.6304, 0.5064, 0.916], ["Al", 0.4211, 0.7114, 0.839], ["O", 0.0033, 0.5759, 0.7888], ["Sn", 0.9397, 0.7981, 0.7177], ["Sn", 0.398, 0.4809, 0.7334], ["O", 0.4877, 0.4182, 0.8525], ["O", 0.5063, 0.9961, 0.6408], ["O", 0.1893, 0.858, 0.9633], ["Sn", 0.6724, 0.0815, 0.8301], ["O", 0.0211, 0.8166, 0.7596], ["O", 0.8081, 0.7753, 0.6836], ["O", 0.1705, 0.3513, 0.6398], ["Sn", 0.9402, 0.3143, 0.6684], ["O", 0.6672, 0.3359, 0.6384], ["O", 0.291, 0.7078, 0.8173], ["O", 0.36, 0.0906, 0.7534], ["O", 0.8144, 0.5637, 0.8563], ["O", 0.3248, 0.1592, 0.9638], ["O", 0.1338, 0.793, 0.6393], ["O", 0.4938, 0.5203, 0.9647], ["O", 0.7559, 0.2562, 0.6903], ["O", 0.093, 0.0822, 0.807], ["O", 0.032, 0.7223, 0.9019], ["O", 0.1615, 0.3084, 0.8502], ["O", 0.4325, 0.0034, 0.6939], ["Al", 0.3347, 0.008, 0.943], ["O", 0.6613, 0.3403, 0.9644], ["Al", 0.6617, 0.6583, 0.943], ["O", 0.3597, 0.7197, 0.6969], ["O", 0.1499, 0.3703, 0.7949], ["Al", 0.6409, 0.3455, 0.9276], ["Al", 0.0582, 0.347, 0.7577], ["O", 0.2116, 0.9331, 0.801], ["Sn", 0.0239, 0.5461, 0.9212], ["O", 0.8116, 0.3995, 0.9091], ["Al", 0.2129, 0.028, 0.8328], ["Sn", 0.849, 0.6162, 0.7773], ["Sn", 0.5009, 0.0235, 0.8882], ["Al", 0.9871, 0.653, 0.6593], ["O", 0.8382, 0.5323, 0.6835], ["O", 0.6695, 0.8263, 0.6367], ["O", 0.3525, 0.6754, 0.9644], ["Sn", 0.6564, 0.5818, 0.8291], ["O", 0.9641, 0.4388, 0.7315], ["O", 0.9834, 0.4915, 0.6394], ["O", 0.5268, 0.6708, 0.7517], ["O", 0.4106, 0.3749, 0.7687], ["O", 0.4767, 0.602, 0.8165], ["O", 0.821, 0.1508, 0.9626], ["Sn", 0.8255, 0.0103, 0.9342], ["Al", 0.7752, 0.4074, 0.7156], ["Sn", 0.993, 0.2018, 0.8172], ["O", 0.9649, 0.1466, 0.6878], ["O", 0.9954, 0.5116, 0.9631], ["Sn", 0.8245, 0.9605, 0.6635], ["O", 0.4979, 0.5006, 0.6397], ["O", 0.2723, 0.7968, 0.7466], ["Sn", 0.6311, 0.8355, 0.7262], ["O", 0.6704, 0.4415, 0.799], ["O", 0.2775, 0.3389, 0.6995], ["O", 0.9918, 0.9927, 0.6392], ["O", 0.8326, 0.6513, 0.6374], ["O", 0.4974, 0.6628, 0.9226], ["Al", 0.7094, 0.1563, 0.7617], ["O", 0.5035, 0.1666, 0.918], ["Al", 0.4942, 0.8298, 0.9419], ["O", 0.5131, 0.5854, 0.6937], ["O", 0.4763, 0.9732, 0.9635], ["O", 0.6483, 0.1912, 0.8639], ["Al", 0.1849, 0.431, 0.883]]}, "definitions": "The barrier for holes is the channel's valence edge less the insulator's, and that for electrons is the insulator's conduction edge less the channel's. By our own rule, the glass's valence edge passes over one filled level for every 20 anions, which in oxides usually puts it 0.2 to 0.7 eV under the highest, and with nitrogen can put it further. Its conduction edge passes over up to as many empty levels that are spread over fewer than ten atoms.", "run_times": ["r²SCAN and HSE06 on the channel's crystal (8 atoms): 8 s on 16 vCPUs (Intel Xeon).", "melt, quench and vibrations of the glass with PET-MAD, 6 runs (112 atoms): 1,920 to 2,768 s each on 4 vCPUs (AMD EPYC).", "r²SCAN relaxation of the glass in the DFT code, 6 runs (112 atoms): 139 to 294 s each on 16 vCPUs (AMD EPYC, Intel Xeon).", "levels of the glass in the DFT code, once with HSE06 and twice with dielectric-dependent PBE0, 6 runs (112 atoms): 239 to 422 s each on 16 vCPUs (AMD EPYC, Intel Xeon).", "melt and quench of the insulator on the channel with PET-MAD, 10 runs (292 atoms): 765 to 1,965 s each on 16 vCPUs (AMD EPYC, Intel Xeon).", "r²SCAN relaxation of the stack in the DFT code, 10 runs (388 atoms): 215 to 1,196 s each on 16 vCPUs (AMD EPYC, Intel Xeon)."]}